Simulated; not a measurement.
{"formula": "Rb3BaAc2O6", "space_group": "C2/m", "property": "magnetic ground state among collinear orders", "method": {"name": "r²SCAN", "program": "dft", "known_error": "On oxides and halides that come out as metals without a U in our tests, it told rightly whether a magnet has a net moment or is an antiferromagnet in 25 of 44, and gave moments to 32 of 38 that have no magnetic order."}, "notes": ["The moments are spins alone, and a site's is that within a sphere whose radius is about 0.4 of its atom's shortest bond.", "A label such as O1 counts that element's sites, in the structure's order.", "The values with spin–orbit coupling rest on a further run, with no atom moved and the spins started along c. All the others leave it out.", "r²SCAN can give a metal moments that are too large, or that the real one lacks, and can choose the wrong order."], "caution": "Some of these results are doubtful; see the notes after them.", "values": {"magnetic_order": "ferromagnetic", "kind_of_order_is_decided_in_this_method": false, "net_moment_μB_per_formula_unit": 1.0, "magnetisation_T": 0.045, "site_moments_μB": {"O1": 0.19, "O2": 0.15}, "spin_polarisation_at_fermi_level_percent": -99, "whole_band_gap_of_the_insulating_spin_eV": 3.91, "with_spin_orbit": {"sizes_of_spin_moments_μB": {"O": 0.14}, "net_spin_moment_μB_per_formula_unit": 0.88}, "without_it_on_the_same_k_points": {"sizes_of_spin_moments_μB": {"O": 0.16}, "net_spin_moment_μB_per_formula_unit": 1.0}, "list_of_orders": [{"order": "parallel spins", "energy_meV_per_magnetic_atom": 0}, {"order": "spins opposed in none of the O1–O1 pairs at 3.19 Å, all at 4.76 Å and none at 6.51 Å", "energy_meV_per_magnetic_atom": 0.8}, {"order": "spins opposed in none of the O1–O1 pairs at 3.19 Å, none at 4.76 Å and all at 6.51 Å", "energy_meV_per_magnetic_atom": 1.1}, {"order": "spins opposed in none of the O1–O1 pairs at 3.19 Å, all at 4.76 Å and half at 6.51 Å", "energy_meV_per_magnetic_atom": 2.5}, {"order": "spins opposed in all of the O1–O1 pairs at 3.19 Å, all at 4.76 Å and half at 6.51 Å", "energy_meV_per_magnetic_atom": 2.7}]}, "structure": {"cell": {"a": 6.765, "b": 11.622, "c": 6.979, "beta": 109.35}, "sites": [["Rb", "2a", 0, 0, 0], ["Rb", "4g", 0, 0.3361, 0], ["Ba", "2d", 0, 0.5, 0.5], ["Ac", "4h", 0, 0.1676, 0.5], ["O", "4i", 0.2083, 0, 0.6936], ["O", "8j", 0.2413, 0.3215, 0.6947]], "relaxed_in": "r²SCAN", "starting_structure": "a calculated one from the Alexandria database"}, "ground_state": {"method": "r²SCAN", "program": "dft", "energy_above_hull_meV_per_atom": 48}, "notes_on_the_results": {"notes": ["By their coarse meshes of k-points, the list's energies can be several meV off.", "The polarisation is averaged over about 0.1 eV, and is negative since it favours the minority spin.", "The magnetic order is undecided, since the lowest states are too close to rank with confidence. One of them has opposed spins and no net moment, and the values are for another.", "No state is clearly lower than this one, of those found from 14 collinear starts. The list's distances and energies, per O, are from rougher runs with fewer k-points, on the structure relaxed from parallel spins. With the two compared states relaxed and with the full k-points, the best other state (spins opposed in all of the pairs at 3.19 Å, half at 4.76 Å and 1/4 at 6.51 Å) lies 0.2 meV per O lower. That is so slight that parallel spins are shown by convention. The list leaves out further states, from +2.6 up.", "The ground state's Fermi level lies about 0.2 eV below a gap of about 3.6 eV, with 1 hole between them for every 12 atoms. It is a half-metal, with its gap in the majority spin. The crystal's carriers and moments are those of holes in its anions' p bands. A functional without exact exchange spreads such holes too far, and so can a hybrid on the same symmetric structure. A real crystal would probably trap them, on single anions or in bonds between two, and not be a magnetic metal."]}}